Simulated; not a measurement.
{"series": "dissociative adsorption, as the face changes (reaction: Si₂H₆(g) → SiH₃* + SiH₃*; crystal: GaN; cover of the other sites: none)", "what_changes": "the face", "about": "These values are gathered from the members' own records, and the series may have further members that aren't given here. A pair of members is compared in the methods that have both. The methods disagree on it if two put it in opposite orders, each by more than any stated margin, and it's otherwise too close to tell if one is within that margin. Signs are counted likewise. A percentage is null where the mean size is within the margin. Agreement between methods doesn't show that they're right.", "quantities": [{"quantity": "the reaction energy, in eV", "methods_and_checks": ["Plane-wave PAW DFT on slabs in the DFT code, with no zero-point terms. A learned potential proposed the structures, r²SCAN+rVV10 converged them, and any other method is a single point on those. This sort of step missed our check against measurements. Against 3 measured activation energies of hydrides' and HCl's sticking on Si(001) and Ge(001), with zero-point terms added and the lowest of our mechanisms for each, r²SCAN+rVV10 was off by 0.33 eV on average (98% of their mean size), and too low in each. On the same structures the error was 0.26 eV (77%) in HSE06-D3(BJ), 0.21 eV (62%) in rev-vdW-DF2, 0.19 eV (57%) in RPBE. An apparent activation energy of sticking is only a rough measure of the saddle's energy from the gas. RPBE has no dispersion term, so can put a state that dispersion binds, as it does a large adsorbed molecule, far too high. The methods' agreement is therefore also counted without it."], "members": [{"member": "(000-1)-2×2 with metal adatoms, at an adatom and the nearest rest atom (bare Ga and bare N)", "note": "Its own record lists a doubt. Its reaction energy is for the product in which SiH₃ goes to the N rest atom and SiH₃ to the Ga adatom, and its other values are for a path on which SiH₃ goes to the Ga adatom and SiH₃ to the N rest atom.", "r²SCAN+rVV10": -3.6, "HSE06-D3(BJ)": -3.96, "rev-vdW-DF2": -3.3, "RPBE": -2.51}, {"member": "(10-10), at two bonded surface atoms (bare Ga and bare N)", "r²SCAN+rVV10": -2.86, "HSE06-D3(BJ)": -3.08, "rev-vdW-DF2": -2.62, "RPBE": -1.67, "ωB97M-V": -3.0}], "agreement": {"margin": 0.03, "all methods but RPBE": {"on_each_member's_sign": {"agree": 2, "disagree": 0}, "on_each_pair's_order": {"agree": 1, "disagree": 0}}, "all methods": {"on_each_member's_sign": {"agree": 2, "disagree": 0}, "on_each_pair's_order": {"agree": 1, "disagree": 0}}, "HSE06-D3(BJ) against r²SCAN+rVV10": {"on_each_member's_sign": {"agree": 2, "disagree": 0}, "on_each_pair's_order": {"agree": 1, "disagree": 0}, "mean_difference": -0.29, "mean_absolute_difference_as_percent_of_the_mean_size": 9.0, "mean_absolute_difference_in_changes_between_members_as_percent_of_their_mean_size": 18.9}, "rev-vdW-DF2 against r²SCAN+rVV10": {"on_each_member's_sign": {"agree": 2, "disagree": 0}, "on_each_pair's_order": {"agree": 1, "disagree": 0}, "mean_difference": 0.27, "mean_absolute_difference_as_percent_of_the_mean_size": 8.4, "mean_absolute_difference_in_changes_between_members_as_percent_of_their_mean_size": 8.1}, "RPBE against r²SCAN+rVV10": {"on_each_member's_sign": {"agree": 2, "disagree": 0}, "on_each_pair's_order": {"agree": 1, "disagree": 0}, "mean_difference": 1.14, "mean_absolute_difference_as_percent_of_the_mean_size": 35.3, "mean_absolute_difference_in_changes_between_members_as_percent_of_their_mean_size": 13.5}}}]}